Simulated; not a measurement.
{"film": "amorphous In–Ga–Zn oxide (In:Ga:Zn = 10:1:1)", "defect": "none", "method": "Plane-wave PAW DFT in VASP 6.6.1, with the potentials In_d, Ga_d_GW, Zn, O and H, at 450 eV, in a periodic amorphous cell of about 72 metal atoms, made self-consistent at the one k-point (¼, ¼, ¼). Each run begins with a rough one in PBEsol, which in a charged cell gives a BRMIX warning, as it starts from neutral atoms. Every run is a single point at a structure that r²SCAN relaxed in our DFT code, in a cell that a learned potential had quenched. r²SCAN and LAK are meta-GGAs, and HSE06 is a screened hybrid. A quadrupole coupling, as NMR sees it, is C_Q = eQV_zz/h, where V_zz is the largest principal value in size of the electric field gradient at the nucleus, with the atoms at rest and no spin. η is that tensor's asymmetry, from 0 to 1, and near 1 the sign of C_Q means little. Q is 2.85783 for ²H, −25.58 for ¹⁷O, 772 for ¹¹⁵In, 107 for ⁷¹Ga and 122 for ⁶⁷Zn, in mb (Pyykkö, Mol. Phys. 116, 1328, 2018), the last good to 8%. The cores are frozen, so their polarisation is left out. Semicore r²SCAN frees the s and p shells under the metals' d shells, with their _sv_GW potentials at 520 eV. In, Ga and Zn count as bonded to O within 2.65, 2.35 and 2.5 Å, and to H within 2.45, 2.2 and 2.25, and H to O within 1.3.", "film's_making": "The film is modelled by 7 cubic, periodic and stoichiometric cells of 177 atoms, with no surface and no hydrogen of their own. A learned potential cooled each from a melt, at 30 K/ps from 1,900 to 700 K, at no pressure. Most compositions were cooled more slowly, but those like this one then tend to crystallise. 1 more of this film's cells was dropped for beginning to crystallise. r²SCAN relaxed the cells to zero pressure, though a cube keeps a shear stress of about 1 GPa, and aged them: it put a vacancy (neutral, and +2) or a proton at each O, or a hydride beside each metal atom, relaxed, undid that and relaxed again, and kept any form that was over 0.04 eV lower with no O–O or metal–metal bond. A wider search can still find lower ones. A sputtered or ALD film isn't made so, and its structure may differ.", "known_errors": "Against PySCF's r²SCAN with all electrons in 11 small molecules, the gradients at In, Ga and Zn were on average 10 to 12% too small with the usual potentials, and 2 to 4% with semicore ones, which free the next s and p shells. With either they were about 4% too small at O, and 3% too large at H. In four cells of amorphous InGaZnO₄, semicore potentials raised In's by 10%, Ga's by 9% and Zn's by 4%. No value here is corrected for that. In five defects' cells with the usual potentials, a cutoff of 600 eV or four k-points moved an element's in r²SCAN by under 1% on average. No larger cell was tried, and no second code has repeated a film.", "lab_check": "Against seven measured couplings of Zn, Ga and O in crystalline oxides and hydroxides, r²SCAN's median miss was 20%, which misses our bar of 15%, LAK's 20% and HSE06's 18%. r²SCAN's were 20 to 26% too small at three Ga, 43% at the one Zn, and up to 17% too large at three O. With semicore potentials, which we tried afterwards, its median miss was 18%. We found none at In or H, or in a film.", "summary_of": "Quadrupole couplings", "density_g/cm³": 6.57, "cells": 7, "the mean size of ¹¹⁵In's C_Q over a cell's atoms, in MHz": {"values": 7, "mean": {"r²SCAN": 201, "LAK": 199, "HSE06": 212, "semicore r²SCAN": 218}, "standard_deviation": {"r²SCAN": 8, "LAK": 8, "HSE06": 9, "semicore r²SCAN": 8}, "least": {"r²SCAN": 191, "LAK": 189, "HSE06": 201, "semicore r²SCAN": 208}, "most": {"r²SCAN": 213, "LAK": 211, "HSE06": 225, "semicore r²SCAN": 231}}, "the mean size of ¹⁷O's C_Q over a cell's atoms, in MHz": {"values": 7, "mean": {"r²SCAN": 3.1, "LAK": 2.89, "HSE06": 3.27, "semicore r²SCAN": 3.09}, "standard_deviation": {"r²SCAN": 0.12, "LAK": 0.11, "HSE06": 0.13, "semicore r²SCAN": 0.12}, "least": {"r²SCAN": 2.95, "LAK": 2.76, "HSE06": 3.09, "semicore r²SCAN": 2.94}, "most": {"r²SCAN": 3.32, "LAK": 3.09, "HSE06": 3.5, "semicore r²SCAN": 3.31}}, "the mean size of ⁶⁷Zn's C_Q over a cell's atoms, in MHz": {"values": 7, "mean": {"r²SCAN": 21.6, "LAK": 22.0, "HSE06": 22.1, "semicore r²SCAN": 22.3}, "standard_deviation": {"r²SCAN": 4.1, "LAK": 4.2, "HSE06": 4.1, "semicore r²SCAN": 4.4}, "least": {"r²SCAN": 15.8, "LAK": 16.2, "HSE06": 16.3, "semicore r²SCAN": 15.8}, "most": {"r²SCAN": 27.4, "LAK": 27.9, "HSE06": 27.8, "semicore r²SCAN": 28.2}}, "the mean size of ⁷¹Ga's C_Q over a cell's atoms, in MHz": {"values": 7, "mean": {"r²SCAN": 14.7, "LAK": 14.7, "HSE06": 15.2, "semicore r²SCAN": 15.9}, "standard_deviation": {"r²SCAN": 2.0, "LAK": 2.0, "HSE06": 2.1, "semicore r²SCAN": 2.2}, "least": {"r²SCAN": 11.9, "LAK": 11.9, "HSE06": 12.3, "semicore r²SCAN": 12.9}, "most": {"r²SCAN": 17.0, "LAK": 17.0, "HSE06": 17.7, "semicore r²SCAN": 18.3}}}